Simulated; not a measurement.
{"formula": "Cd2Ge7O16", "space_group": "P-4b2", "property": "effective masses", "method": {"name": "r²SCAN without spin–orbit coupling or phonons, as the bare bands' conductivity masses, averaged over each edge's carriers at 300 K", "program": "The DFT code and BoltzTraP2 26.3.1", "known_error": "We have no test on bands as narrow as its holes', whose masses depend strongly on the functional, and whose real carriers often hop as small polarons, while in our tests the electrons' masses of 12 semiconductors were 8% off HSE06's."}, "notes": ["A carrier's mass is the harmonic mean over directions.", "The distance to the next band is the least at one k-point, among the states within 0.1 eV of the edge.", "Coordinates of k are in the reciprocal axes of the conventional cell.", "The remaining notes are on the crystal's structure and ground state.", "The gap in r²SCAN is typically 20 to 30% too narrow, by our tests."], "values": {"electron_mass_mₑ": 0.31, "electron_masses_by_direction_mₑ": {"in the ab plane": 0.3, "along c": 0.32}, "electron_density_of_states_mass_mₑ": 0.3, "effective_density_of_conduction_states_at_300_K_per_cm3": 4.2e+18, "conduction_bottom_at": "Γ", "distance_to_the_next_conduction_band_eV": 1.77, "hole_mass_mₑ": 13, "hole_masses_by_direction_mₑ": {"in the ab plane": 22, "along c": 7.3}, "hole_density_of_states_mass_mₑ": 13, "effective_density_of_valence_states_at_300_K_per_cm3": 1.1e+21, "valence_top_at": "near k = (0.5, 0.5, 0.31)", "distance_to_the_next_valence_band_eV": 0.0}, "structure": {"cell": {"a": 11.297, "c": 4.648}, "sites": [["Cd", "4g", 0.1636, 0.6636, 0], ["Ge", "2d", 0, 0.5, 0.5], ["Ge", "4g", 0.3648, 0.8648, 0], ["Ge", "8i", 0.0692, 0.1855, 0.4903], ["O", "8i", 0.0007, 0.3818, 0.2513], ["O", "8i", 0.03, 0.2805, 0.7729], ["O", "8i", 0.0649, 0.8611, 0.3337], ["O", "8i", 0.1735, 0.2322, 0.2295]], "relaxed_in": "r²SCAN", "starting_structure": "a calculated one from the Materials Project"}, "ground_state": {"method": "r²SCAN", "program": "dft", "energy_above_hull_meV_per_atom": 12, "magnetic_order": "none"}, "run_times": {"this_property": ["r²SCAN single point with band energies, 6 runs (50 atoms, 16 k-points): from 22 s (bands at 18 k-points) to 4.7 min (bands at 320 k-points) on 16 vCPUs (AMD EPYC), summing to 13 min.", "r²SCAN single point with band energies (50 atoms, 16 k-points, bands at 1 k-point): 33 s on 4 vCPUs (AMD EPYC).", "BoltzTraP2, band interpolation and Boltzmann transport (50 atoms, 13 bands, 254 irreducible k-points): 5 s on 4 vCPUs (AMD EPYC).", "Together these used 3.5 vCPU-hours."]}}